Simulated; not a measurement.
{"formula": "IrSi", "space_group": "Pnma", "property": "relaxed structure and ground state", "method": {"name": "revPBE+D3", "program": "dft", "in_general": "The crystal is relaxed with density functional theory in a plane-wave PAW code, using revPBE+D3, with spin. That is revPBE, a GGA functional, with the D3(BJ) correction for dispersion forces. DFT starts from a learned potential's guess (PET-MAD or PET-OMat) where that lies near the starting structure, and from the starting structure too where the guess goes far. A few collinear magnetic orders are tried wherever a moment survives, and the relaxation keeps the starting symmetry unless such an order lowers it. All this is at 0 K, for perfectly ordered crystals, without zero-point energy, spin–orbit coupling or a Hubbard U."}, "values": {"volume_Å3_per_atom": 13.7, "density_g_per_cm3": 13.35, "formation_energy_eV_per_atom": -0.794, "band_gap_eV": 0.0, "magnetic_order": "none"}, "structure": {"cell": {"a": 5.525, "b": 3.155, "c": 6.286}, "sites": [["Ir", "4c", 0.0046, 0.25, 0.2034], ["Si", "4c", 0.1814, 0.25, 0.5595]], "relaxed_in": "revPBE+D3", "starting_structure": "a measured one from the Crystallography Open Database", "before_relaxation": {"space_group": "Pnma", "cell": {"a": 5.558, "b": 3.211, "c": 6.273}, "sites": [["Ir", "4c", 0.005, 0.25, 0.2], ["Si", "4c", 0.19, 0.25, 0.57]]}}, "measured": ["Measured at an unlisted temperature: a = 5.558 Å, b = 3.211 Å and c = 6.273 Å (Korst et al., Journal of Physical Chemistry 61, 1541, 1957; COD 1527672). The relaxed volume is 2.1% smaller. In the measured cell, the relaxed fractional coordinates put every atom within 0.09 Å of its measured place."], "notes_on_the_results": {"notes": ["Relaxed IrSi: space group Pnma, 8 atoms in the primitive cell, 13.70 Å³ per atom, 13.35 g/cm³", "Neighbours: Ir has 6 Si at 2.40 to 2.51 Å and 4 Ir (2 at 2.82 and 2 at 3.01 Å). Si has 6 Ir at 2.40 to 2.51 Å and 2 Si at 2.66 Å.", "Formation energy: −0.794 eV per atom, from fcc Ir (space group Fm-3m) and Si (space group Fd-3m).", "Magnetism: no moments. No lower state came from starting with parallel spins.", "Band gap (revPBE+D3): none, so it is a metal. The density of states at the Fermi level, averaged over about 0.1 eV, is 0.38 per eV per atom."]}, "run_times": {"this_calculation": ["revPBE+D3 single point, 5 runs (8 atoms): from 6 s (90 k-points, spin-polarised) to 10 s (840 k-points) on 4 vCPUs (AMD EPYC), summing to 38 s.", "revPBE+D3 relaxation, 2 runs (8 atoms): 11 s (360 k-points, 4 steps) and 15 s (320 k-points, 9 steps) on 4 vCPUs (AMD EPYC).", "revPBE+D3 single point with band energies (8 atoms, 400 k-points, bands at 345 k-points): 15 s on 4 vCPUs (AMD EPYC).", "s-dftd3, D3 dispersion energies at several volumes (8 atoms): 1 s on 4 vCPUs (Intel Xeon).", "Together these used 5.3 vCPU-minutes."]}}